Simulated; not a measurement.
{"material": "A free film of wurtzite (P6₃mc) GaN with (10-10) faces, 6 layers of cations thick, in a 2×1 cell, at its crystal's own lattice, with 2 × (HF taken up) on each face of the cell", "series": ["A free film of wurtzite (P6₃mc) GaN with (10-10) faces, 6 layers of cations thick, in a 2×1 cell, at its crystal's own lattice, with both faces ended alike. What changes is the ending.", "A free film of a compound in the phase wurtzite (P6₃mc) with (10-10) faces, 6 layers of cations thick, in a 2×1 cell, at its crystal's own lattice, with 2 × (HF taken up) on each face of the cell. What changes is the compound.", "A free film of wurtzite (P6₃mc) GaN with (10-10) faces, 6 layers of cations thick, in a 2×1 cell, at its crystal's own lattice, with n × (HF taken up) on each face of the cell. What changes is the number n."], "method": "Plane-wave PAW DFT in VASP 6.6.1, with static nuclei and a 600 eV cutoff, on a neutral periodic film of Ga24N24F4H4 with 14 Å of vacuum and a dipole correction. It was cut from the crystal's r²SCAN+rVV10 structure (indexed on a cell of 3.185, 3.185 and 5.188 Å at 90.0°, 90.0° and 120.0°), with a face of 6.369 × 5.188 Å at 90.0°. Energies are on a 3×2 k-mesh that is shifted off Γ. Levels are on a 3×4 one with Γ, which can miss a band's edge, and so are HSE06's energies, as differences from r²SCAN+rVV10's. One-shot HSE06 is HSE06's energy and levels on r²SCAN+rVV10's orbitals, without self-consistency. There is no vibrational energy, substrate or electrode. The learned potential PET-MAD, with an electrostatic term of ours, relaxed 660 arrangements of a face on 2 cuts of the crystal, with the inside held, and then 22 whole films. With its steps, r²SCAN+rVV10 relaxed 1 structure. No larger cell was searched, and no other phase unless the film fell into it. Its cations were cut only as they can be in the face's smallest cell. Every atom was free, with no symmetry. The other functionals' values are single points on that structure and on its crystal's. By our own marks, a film keeps its phase if at most a twentieth of its middle layers' bonds break, as few are new, and as vectors they lie within 0.28 Å of the crystal's on average. A bond that moves by over 1.2 Å counts as broken.", "known_errors": ["We have no measured energy for this sort of ending.", "The crystals' ionisation energies in HSE06, one-shot or self-consistent, against 9 from photoemission on oxides and GaN: 7% off on average (our mark is 10%), and 3 are too large in size; the changes between them are 71% off (mark 50%), and 24 of 27 go the right way. This missed our marks.", "A search with twice the effort, from another seed, found a lower form, by over 0.02 J/m², in 3 of 34 films with an ending or moved ions that keep their phase. The largest gain was 0.09 J/m², or 8% of their mean surface energy.", "The records give the forms so found, but a film with no such start may have missed as much.", "With hydrogen on the faces, the levels depend on which of several nearly tied arrangements is lowest. In 33 of our first 94 watered films with several forms, those within 0.1 eV of each other differed by over 0.5 eV in the vacuum's step, and by up to 1.9 eV, or 30% of an ionisation energy.", "In PBEsol, Quantum ESPRESSO's energies for each area differ from VASP's by 1.1% on average, in 82 of our bare films.", "On average over the 22 of our bare GaN films that had both, one-shot HSE06 differs from self-consistent HSE06 by 0.2% in the energy for each area, +0.15 eV (+2.4%) in the ionisation energy and -0.00 eV (-0.1%) in the gap."], "thickness_at_the_crystal's_density_nm": 1.65, "r²SCAN+rVV10_phase": "Of the 48 bonds that its middle has as cut, it has broken 0, and it has made 0 new. As vectors they lie 0.01 Å from the crystal's. The coordination there is 4.0. So it keeps its phase.", "energies": {"about": "The film's energy over that of its crystal and the gases, for the area of its two faces, so it's their mean. The cell takes up 4 HF, as free molecules at 0 K.", "surface_energy_J_per_m2": {"r²SCAN+rVV10": -0.661, "r²SCAN": -0.795, "PBEsol": -0.702, "LDA": -0.821, "one-shot HSE06": -0.739}, "the_compound's_usual_phase": "wurtzite (P6₃mc)", "the_film's_energy_over_that_phase's_crystal_and_the_gases_meV_per_cation": {"r²SCAN+rVV10": -113.6, "r²SCAN": -136.7, "PBEsol": -120.6, "LDA": -141.1, "one-shot HSE06": -127.1}, "coverage": "6.05 × (HF taken up) per nm²", "energy_of_the_change_from_the_bare_film_eV": {"for": "each (HF taken up)", "r²SCAN+rVV10": -2.843, "r²SCAN": -2.754, "PBEsol": -2.55, "LDA": -2.822, "one-shot HSE06": -2.61, "methods_agree_on_the_sign": "yes"}}, "r²SCAN+rVV10_stress": {"about": "The film's stress beyond its crystal's, as the mean of its two faces. It's positive where a face would shrink, and x is along the cell's first axis.", "surface_stress_N_per_m": {"xx": -0.42, "yy": 0.03, "xy": 0.0}}, "r²SCAN+rVV10_polarisation": {"cations'_mean_shift_against_the_anions_along_x_y_and_the_normal_A": {"in_the_crystal": [0.0, 0.64, 0.0], "in_the_film's_middle": [0.0, 0.64, 0.0]}, "about_that_shift": "The film's is the crystal's, plus the mean change in each middle cation's offset from the centre of the 5 anions that are its nearest in the unstrained crystal.", "that_shift_in_the_middle_along_the_crystal's_as_percent_of_it": 100}, "levels_eV": {"the_top's_vacuum_over_the_bottom's": {"r²SCAN+rVV10": 0.01, "r²SCAN": 0.01, "PBEsol": 0.0, "LDA": 0.0}, "about_the_edges": "Against the vacuum beside each face. The film's own edges are its last filled and first empty levels, wherever in the film they lie. The crystal's edges are those of the bulk, placed by the mean potential at the middle layers' cations, so they leave out surface states and confinement.", "the_film's_own_edges": {"r²SCAN+rVV10": {"top": {"ionisation_energy": 8.04, "electron_affinity": 5.41}, "bottom": {"ionisation_energy": 8.03, "electron_affinity": 5.41}, "gap": 2.63}, "one-shot HSE06": {"top": {"ionisation_energy": 8.59, "electron_affinity": 5.09}, "bottom": {"ionisation_energy": 8.59, "electron_affinity": 5.08}, "gap": 3.5}}, "the_crystal's_edges": {"r²SCAN+rVV10": {"top": {"ionisation_energy": 7.97, "electron_affinity": 5.69}, "bottom": {"ionisation_energy": 7.97, "electron_affinity": 5.68}, "gap": 2.28}, "one-shot HSE06": {"top": {"ionisation_energy": 8.52, "electron_affinity": 5.36}, "bottom": {"ionisation_energy": 8.51, "electron_affinity": 5.36}, "gap": 3.16}}, "change_in_the_crystal's_ionisation_energy_from_the_bare_film_as_the_faces'_mean": {"r²SCAN+rVV10": 1.92, "one-shot HSE06": 1.92, "methods_agree_on_the_sign": "yes"}}, "r²SCAN+rVV10_structure": {"about": "Coordinations are Hoppe's effective ones, with their weighted bond lengths. An anion's charge is Bader's, with its hydrogens'. A face's anions are those down to 1.2 Å under its outer layer of cations.", "space_group_within_0.05_A": "Pmc2_1", "its_cut_leaves_two_like_faces": true, "the_crystal": {"coordination": 4.0, "bond_A": 1.949, "bader_charge_e": 1.62, "anions": ["4 N on 4 cations at 1.95 Å, -1.62 e"]}, "layers_of_cations_from_the_top": {"coordination": [4.0, 4.0, 4.0, 4.0, 4.0, 4.0], "bond_A": [1.918, 1.948, 1.948, 1.948, 1.948, 1.918], "bader_charge_e": [1.7, 1.62, 1.62, 1.62, 1.62, 1.7]}, "spacings_between_them_A": [2.76, 2.756, 2.755, 2.756, 2.76], "their_changes_from_the_crystal's_percent": [0.1, -0.1, -0.1, -0.1, 0.1], "each_face's_anions_and_any_foreign_ones_inside": {"top": ["2 F on 1 cation at 1.78 Å, -0.74 e", "2 N on 4 cations at 1.94 Å, -1.62 e", "2 NH on 3 cations at 1.95 Å, -1.04 e"], "bottom": ["2 F on 1 cation at 1.78 Å, -0.74 e", "2 N on 4 cations at 1.94 Å, -1.62 e", "2 NH on 3 cations at 1.95 Å, -1.04 e"]}, "cell_A": [[6.369, 0.0, 0.0], [0.0, 5.188, 0.0], [0.0, 0.0, 31.9]], "fractional_positions": {"F": "0.9989 0.3460 0.7801; 0.4990 0.3459 0.7801; 0.4996 0.8450 0.2199; 0.9996 0.8452 0.2199", "H": "0.9990 0.9444 0.7596; 0.4990 0.9444 0.7596; 0.4995 0.4443 0.2404; 0.9995 0.4443 0.2404", "Ga": "0.9991 0.4958 0.7300; 0.4991 0.4958 0.7300; 0.7491 0.0042 0.7021; 0.2491 0.0042 0.7021; 0.7492 0.5016 0.6436; 0.2492 0.5016 0.6436; 0.4992 0.0018 0.6155; 0.9992 0.0018 0.6155; 0.4993 0.5014 0.5574; 0.9994 0.5014 0.5574; 0.2493 0.0014 0.5290; 0.7493 0.0014 0.5290; 0.2494 0.5013 0.4710; 0.7494 0.5013 0.4710; 0.9995 0.0014 0.4426; 0.4995 0.0014 0.4426; 0.4995 0.5017 0.3845; 0.9995 0.5017 0.3845; 0.2497 0.0015 0.3563; 0.7497 0.0015 0.3563; 0.7496 0.5040 0.2978; 0.2496 0.5040 0.2978; 0.9997 0.9956 0.2700; 0.4997 0.9956 0.2700", "N": "0.9991 0.8705 0.7297; 0.4991 0.8705 0.7297; 0.7491 0.3773 0.7009; 0.2491 0.3773 0.7009; 0.7492 0.8784 0.6445; 0.2492 0.8784 0.6445; 0.4992 0.3783 0.6149; 0.9992 0.3783 0.6149; 0.9993 0.8781 0.5578; 0.4993 0.8781 0.5578; 0.7493 0.3779 0.5286; 0.2493 0.3779 0.5286; 0.7495 0.8779 0.4714; 0.2495 0.8779 0.4714; 0.9994 0.3780 0.4422; 0.4994 0.3780 0.4422; 0.9996 0.8782 0.3851; 0.4996 0.8782 0.3851; 0.7495 0.3783 0.3555; 0.2495 0.3783 0.3555; 0.7497 0.8771 0.2990; 0.2497 0.8771 0.2990; 0.4996 0.3703 0.2702; 0.9996 0.3703 0.2702"}}, "run_times": ["a crystal's r²SCAN+rVV10 relaxation in VASP, with steps from PET-MAD (4 atoms): 391 s on 8 vCPUs (AMD EPYC).", "a search of the faces with the learned potential PET-MAD, 7 runs (24 to 56 atoms): 91 to 303 s each on 16 vCPUs (AMD EPYC, Intel Xeon).", "a film's r²SCAN+rVV10 relaxation in VASP, with steps from PET-MAD, 2 runs (24 atoms): 318 to 389 s each on 16 vCPUs (AMD EPYC).", "a film's r²SCAN+rVV10 relaxation in VASP, with steps from PET-MAD (56 atoms): 862 s on 32 vCPUs (AMD EPYC).", "relaxations with the learned potential PET-MAD, 4 runs (24 to 56 atoms): 16 to 40 s each on 8 vCPUs (AMD EPYC, Intel Xeon).", "a film's single points in VASP, in r²SCAN+rVV10, r²SCAN, PBEsol and the LDA, with Bader's charges by critic2 (56 atoms): 981 s on 32 vCPUs (AMD EPYC).", "a film's one-shot HSE06 single point in VASP, after one in r²SCAN+rVV10 (56 atoms): 1,193 s on 32 vCPUs (Intel Xeon).", "a crystal's single points in VASP, in r²SCAN+rVV10, r²SCAN, PBEsol and the LDA, with Bader's charges by critic2, 3 runs (4 to 8 atoms): 149 to 286 s each on 8 vCPUs (AMD EPYC).", "a crystal's one-shot HSE06 single point in VASP, after one in r²SCAN+rVV10 (8 atoms): 245 s on 16 vCPUs (Intel Xeon).", "a crystal's one-shot HSE06 single point in VASP, after one in r²SCAN+rVV10, 2 runs (4 atoms): 320 to 373 s each on 8 vCPUs (AMD EPYC).", "a film's single points in VASP, in r²SCAN+rVV10, r²SCAN, PBEsol and the LDA, with Bader's charges by critic2 (24 atoms): 377 s on 16 vCPUs (Intel Xeon).", "a film's one-shot HSE06 single point in VASP, after one in r²SCAN+rVV10 (24 atoms): 595 s on 16 vCPUs (Intel Xeon).", "a molecule's r²SCAN+rVV10 relaxation in VASP, and its single points in the other functionals (2 atoms): 496 s on 16 vCPUs (AMD EPYC)."]}